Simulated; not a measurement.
{"series": "decomposition of an adsorbed fragment, as the crystal changes (reaction: SiH₃* → SiH₂* + H*; face: (001)-2×1; cover of the other sites: none; site: the two atoms of one dimer; other atom's group: H; strain: strained by +1.5% in its plane)", "what_changes": "the crystal", "about": "These values are gathered from the members' own records, and the series may have further members that aren't given here. A pair of members is compared in the methods that have both. The methods disagree on it if two put it in opposite orders, each by more than any stated margin, and it's otherwise too close to tell if one is within that margin. Signs are counted likewise. A percentage is null where the mean size is within the margin. Agreement between methods doesn't show that they're right.", "quantities": [{"quantity": "the reaction energy, in eV", "methods_and_checks": ["Plane-wave PAW DFT on slabs in the DFT code, with no zero-point terms. A learned potential proposed the structures, r²SCAN+rVV10 converged them, and any other method is a single point on those. This sort of step missed our check against measurements. Against a barrier that we estimated from the measured lifetime of SiH₃ on Si(001) and an assumed prefactor, with zero-point terms added and the lowest of our mechanisms, r²SCAN+rVV10 was 0.34 eV too low (36% of its size). On the same structures the error was 0.34 eV (37%) in HSE06-D3(BJ), 0.53 eV (56%) in rev-vdW-DF2, 0.40 eV (43%) in RPBE. RPBE has no dispersion term, so can put a state that dispersion binds, as it does a large adsorbed molecule, far too high. The methods' agreement is therefore also counted without it."], "members": [{"member": "Ge, at the two atoms of one dimer (Ge–SiH₃ and Ge–H)", "note": "Its own record lists a doubt.", "r²SCAN+rVV10": -0.19, "HSE06-D3(BJ)": -0.12, "rev-vdW-DF2": 0.0, "RPBE": 0.08}, {"member": "Si, at the two atoms of one dimer (Si–SiH₃ and Si–H)", "note": "Its own record lists a doubt. In one of its states a bare dimer is flat, and the methods disagree on what that costs.", "r²SCAN+rVV10": -0.88, "HSE06-D3(BJ)": -0.81, "rev-vdW-DF2": -0.73, "RPBE": -0.65}], "agreement": {"margin": 0.03, "all methods but RPBE": {"on_each_member's_sign": {"agree": 1, "disagree": 0, "too_close_to_tell": 1}, "on_each_pair's_order": {"agree": 1, "disagree": 0}}, "all methods": {"on_each_member's_sign": {"agree": 1, "disagree": 1}, "on_each_pair's_order": {"agree": 1, "disagree": 0}}, "HSE06-D3(BJ) against r²SCAN+rVV10": {"on_each_member's_sign": {"agree": 2, "disagree": 0}, "on_each_pair's_order": {"agree": 1, "disagree": 0}, "mean_difference": 0.07, "mean_absolute_difference_as_percent_of_the_mean_size": 13.1, "mean_absolute_difference_in_changes_between_members_as_percent_of_their_mean_size": 0.0}, "rev-vdW-DF2 against r²SCAN+rVV10": {"on_each_member's_sign": {"agree": 1, "disagree": 0, "too_close_to_tell": 1}, "on_each_pair's_order": {"agree": 1, "disagree": 0}, "mean_difference": 0.17, "mean_absolute_difference_as_percent_of_the_mean_size": 31.8, "mean_absolute_difference_in_changes_between_members_as_percent_of_their_mean_size": 5.8}, "RPBE against r²SCAN+rVV10": {"on_each_member's_sign": {"agree": 1, "disagree": 1}, "on_each_pair's_order": {"agree": 1, "disagree": 0}, "mean_difference": 0.25, "mean_absolute_difference_as_percent_of_the_mean_size": 46.7, "mean_absolute_difference_in_changes_between_members_as_percent_of_their_mean_size": 5.8}}}]}